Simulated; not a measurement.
{"formula": "HfIr7", "space_group": "Fm-3m", "property": "Bader charges", "method": {"name": "r²SCAN, with Bader's analysis of the density", "program": "our DFT code", "known_error": "In our tests on over 100 crystals, our DFT code's and VASP's mean charges of an element differed by 0.01 e in the median, and by about 0.3 e at most, in perchlorates, where our DFT code's match a calculation with all the electrons."}, "notes": ["Sites are numbered by element in the order of the structure's list, and are given only where an element's atoms differ by 0.05 e or more.", "A Bader charge is not an oxidation state: in a salt it's usually smaller, and in an alloy it also counts how the atoms share the space.", "Our own script averages the atoms' charges, and gives any maximum of the density on a bond between two like atoms of a non-metal or metalloid to those atoms.", "Electrons between the atoms, as in an electride, count as an atom's unless the density has a maximum there.", "The values leave out spin–orbit coupling."], "values": {"mean_charges_e": {"Hf": 1.88, "Ir": -0.27}, "charges_of_unlike_sites_e": {"Ir1": 0.0, "Ir2": -0.31}, "mean_basin_volumes_Å3": {"Hf": 10.6, "Ir": 15.3}}, "structure": {"cell": {"a": 7.785}, "sites": [["Hf", "4a", 0, 0, 0], ["Ir", "4b", 0.5, 0.5, 0.5], ["Ir", "24d", 0, 0.25, 0.25]], "relaxed_in": "r²SCAN", "starting_structure": "a calculated one from the Alexandria database"}, "ground_state": {"method": "r²SCAN", "program": "our DFT code", "energy_above_hull_meV_per_atom": 11, "magnetic_order": "none"}, "run_times": {"this_property": ["Our DFT code, r²SCAN single point with Bader charges (8 atoms, 9×9×9 k-mesh): 18 s on 4 vCPUs (AMD EPYC)."]}}